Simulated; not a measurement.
{"formula": "La2Pd2Cu15", "space_group": "R-3m", "property": "optical response and colour of a metal", "method": {"name": "r²SCAN", "program": "dft", "known_error": "In our tests on 21 metals, its reflectance near 633 nm missed the measured one by 4 percentage points in the median, but by 19 to 28 in copper, TiN and AuAl₂, and in an earlier test by 38 in VN."}, "notes": ["The spectrum is that of independent particles, without local fields or spin–orbit coupling. The free electrons' damping isn't calculated, but taken as 0.1 eV. The transitions between bands are smeared by 0.1 eV, and their lifetimes, which would smooth peaks and dips, are left out.", "A reflectance is a flat surface's at normal incidence, and the colour is that of its mirror reflection in daylight. They and ε are means over polarisations. The film is free-standing and has that mean ε, and the sunlight is AM1.5G. The sphere is far smaller than the wavelength, and a value for a range is a mean over photon energy.", "r²SCAN puts the filled d bands of Cu too high, so any transitions from them begin too low, in a true metal by some tenths of an eV. r²SCAN misplaces the f levels of La, so the transitions from or to them are unreliable.", "The lowest plasmon is taken as the first energy at which ε₁ rises through zero with an ε₂ under 2, or under 5 if that zero is sharp. The strongest peak of energy loss can lie far higher. Over 8 eV ε₁ often grazes zero, so the plasmon can be many eV wide, and another zero could have counted. Its energy hasn't been tested against measurement."], "values": {"unscreened_plasma_energy_of_free_electrons_eV": 3.58, "least_unscreened_plasma_energy_over_polarisations_eV": 3.18, "polarisation_of_plasmon_and_onset": "along c", "lowest_plasmon_eV": 8.04, "interband_onset_eV": null, "reflectance_percent": {"450 nm": 59, "550 nm": 56, "633 nm": 58, "650 nm": 60}, "permittivity_at_633_nm": {"ε1": -5.6, "ε2": 15}, "interband_ε2": {"0.5 eV": 143, "0.75 eV": 73, "1 eV": 44, "1.25 eV": 32, "1.5 eV": 21, "2 eV": 15, "3 eV": 12, "5 eV": 5.0}, "plasmonic_quality_−ε1/ε2_at_633_nm": 0.38, "colour_CIELAB": {"L*": 80, "a*": 1, "b*": -2, "C*": 3}, "sunlight_absorbed_by_an_opaque_piece_percent": 32, "daylight_through_a_10_nm_film_percent": 26, "width_of_hyperbolic_range_eV": 0.0, "absorption_of_a_small_sphere_in_water_um2_per_um3": {"400 to 700 nm": 17, "700 to 1350 nm": 4.3}, "mean_interband_ε2_from_800_to_2500_nm": 55}, "structure": {"cell": {"a": 8.697, "c": 12.461}, "sites": [["La", "6c", 0, 0, 0.3377], ["Pd", "6c", 0, 0, 0.105], ["Cu", "9d", 0.5, 0, 0.5], ["Cu", "18f", 0.2898, 0, 0], ["Cu", "18h", 0.1663, 0.8337, 0.4892]], "relaxed_in": "r²SCAN", "starting_structure": "a calculated one from the Alexandria database"}, "ground_state": {"method": "r²SCAN", "program": "dft", "energy_above_hull_meV_per_atom": 38, "magnetic_order": "none"}, "notes_on_the_results": {"notes": ["The free electrons' plasma energy is 3.58 eV (3.2 across c and 4.3 along c). The plasmon is given for light polarised along c, where the crystal conducts best. With the transitions between bands, the lowest plasmon lies at 8.04 eV, where that polarisation's ε₁ rises through zero and ε₂, with the free electrons' part, is 2.0.", "For light polarised along c, the ε₂ of the transitions between bands is already over 1 at 0.3 eV, the lowest energy that is looked at, so no onset is given. A clear window, in which it stays under 1 just above the plasmon, is looked for only where the plasmon lies under 5 eV.", "At 633 nm, depending on the polarisation, it reflects 60% across c and 54% along c, a contrast of 6 points.", "The absorption of a small sphere of it in water has no strong, clear peak between 0.5 and 5 eV, but rises to 99 μm² per μm³ by 5 eV. The sphere's plasmon needs ε₁ near −3.5 and a small ε₂."]}, "run_times": {"this_property": ["r²SCAN single point with independent-particle optics (19 atoms, 256 k-points, 292 bands, k·p interpolation between the k-points): 11 min on 4 vCPUs (Intel Xeon)."]}}